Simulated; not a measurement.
{"material": "amorphous Zn₃₃Sn₂₆In₂₁Ga₂₀ oxide", "nominal_atomic_percent": {"Ga": 8.11, "In": 8.52, "O": 59.43, "Sn": 10.55, "Zn": 13.39}, "how_its_cells_were_made": "The learned potential PET-MAD-S 1.6 cooled 6 melts of about 97 atoms (starting temperature 3400 to 4100 K) at 74 to 240 K/ps, with its pressure corrected to DFT's, to 45% of their starting temperature, and then to 300 K in a few ps. VASP, in r²SCAN+rVV10 without spin, then relaxed each glass's atoms and volume at 0 K. Springs kept the hot anions from pairing. So fast a quench leaves more disorder than a real glass has, and the composition may really crystallise or unmix.", "cell": "Number 2 of 6. One cell's values scatter about the glass's.", "atoms_in_the_cell": {"Ga": 8, "In": 8, "O": 59, "Sn": 11, "Zn": 13}, "structure": {"method": "A learned potential's quench, last relaxed in r²SCAN+rVV10 by our DFT code.", "cubic_cell_side_angstrom": 10.882, "positions_angstrom": {"Ga": [[9.29, 4.5, 5.49], [8.82, 10.67, 5.25], [1.16, 7.36, 0.02], [8.86, 0.83, 1.91], [10.87, 0.01, 9.98], [2.23, 6.59, 2.5], [6.13, 10.39, 3.32], [0.62, 6.57, 4.8]], "In": [[3.36, 9.95, 0.8], [7.45, 3.72, 7.74], [8.17, 7.04, 1.53], [0.07, 2.74, 7.5], [0.05, 9.44, 2.72], [8.54, 8.45, 7.45], [4.45, 6.86, 0.23], [1.23, 1.69, 1.31]], "O": [[8.5, 2.45, 1.2], [9.61, 8.85, 5.63], [4.79, 10.77, 7.75], [10.42, 0.33, 0.95], [7.48, 10.56, 1.9], [9.63, 0.35, 3.55], [7.65, 8.32, 0.01], [5.72, 1.51, 2.8], [1.87, 1.71, 7.85], [7.6, 6.87, 6.16], [1.8, 0.14, 10.46], [0.87, 6.43, 6.59], [4.31, 2.53, 8.7], [6.44, 5.97, 0.34], [8.01, 3.98, 9.81], [0.4, 2.73, 2.88], [0.3, 3.3, 0.26], [6.03, 5.19, 8.2], [5.12, 2.22, 5.93], [10.15, 0.93, 6.11], [7.22, 0.13, 9.88], [1.07, 4.47, 8.59], [5.16, 9.48, 1.96], [6.46, 7.97, 8.2], [1.23, 7.83, 3.53], [9.06, 7.0, 8.9], [3.44, 5.5, 9.81], [2.4, 2.08, 5.07], [1.28, 10.79, 3.81], [3.05, 0.78, 2.13], [9.7, 6.04, 4.57], [9.05, 5.21, 1.31], [9.41, 4.38, 7.39], [1.21, 5.8, 1.08], [4.82, 6.41, 5.12], [10.11, 1.56, 9.09], [2.66, 7.99, 0.96], [3.89, 7.31, 7.6], [7.78, 10.33, 6.91], [9.84, 9.81, 8.92], [3.17, 4.49, 6.62], [6.84, 4.23, 2.84], [1.67, 5.35, 3.81], [4.85, 10.57, 4.74], [9.3, 8.19, 2.81], [1.19, 7.12, 9.13], [7.04, 1.75, 7.77], [6.91, 6.98, 3.18], [4.74, 0.56, 10.87], [4.04, 6.18, 2.17], [10.87, 8.61, 0.61], [10.82, 3.42, 5.45], [4.77, 8.79, 10.33], [7.32, 9.51, 4.48], [4.51, 3.86, 3.8], [5.58, 3.36, 0.31], [7.32, 1.17, 4.86], [7.48, 3.98, 5.51], [2.88, 2.8, 0.36]], "Sn": [[4.49, 2.06, 1.34], [7.38, 4.09, 0.86], [6.39, 9.87, 0.34], [5.46, 5.64, 3.44], [6.06, 0.4, 6.3], [0.32, 1.58, 4.52], [8.32, 7.73, 4.48], [6.27, 2.81, 4.29], [2.39, 5.97, 7.89], [3.39, 2.52, 6.87], [5.68, 6.65, 6.84]], "Zn": [[10.5, 5.89, 8.22], [2.73, 4.05, 4.6], [8.5, 0.51, 8.45], [7.21, 6.55, 9.48], [2.79, 1.59, 9.58], [4.85, 4.19, 9.55], [10.73, 4.39, 1.88], [1.78, 4.39, 10.49], [9.51, 2.9, 10.36], [4.72, 8.98, 8.38], [5.7, 1.13, 9.15], [3.16, 0.35, 4.13], [9.46, 8.46, 10.22]]}}, "density": {"method": "The volume that VASP's r²SCAN+rVV10 gave after the learned potential's quench.", "known_error": "It was 4% from the measured density (root mean square) in 45 oxide glasses and dense films.", "g_per_cm3": 5.9}, "thermal_conductivity": {"method": "Calculated by the harmonic theory of Allen and Feldman, in r²SCAN+rVV10 without spin, by our plane-wave PAW DFT code. That relaxed the cell's atoms again at its volume, to 0.003 eV/Å, and found its force constants by perturbation theory, at 500 eV and Γ. They were interpolated to 4×4×4 wavevectors, with the long-ranged forces of the Born charges. A mode's diffusivity sums its couplings to the others by the heat flux, and we gave that sum's delta function a Gaussian's standard deviation of 1 meV, which is four spacings of the lower half of the modes. The modes have Bose–Einstein statistics, and the structure is frozen at every temperature. Anharmonicity, the long free paths of sound waves, any electrons' heat and a film's interfaces are left out.", "known_error": "It usually reads low, and it failed its check on films. For about 55 bulk oxide glasses at room temperature, it gave a median 0.8 of the measured value, and 0.65 to 1.1 for eight in ten. About a quarter of those were measured as diffusivities, which we multiplied by our own heat capacities. For 19 oxide and nitride films the median was 0.8 too, but that range was 0.5 to 1.6, and it predicted the changes between one laboratory's films no better than assuming none. In–Zn and In–Ga–Zn oxides read 0.45 to 0.75, and no oxide of Hf or Zr could be checked. Other temperatures are nearly unchecked, and the cold values can be much lower still, as Si₃N₄'s was at 100 K.", "at_300_k_w_per_m_k": 0.768, "along_x_y_and_z_at_300_k_w_per_m_k": [0.775, 0.713, 0.816], "by_temperature_w_per_m_k": {"100 K": 0.437, "150 K": 0.571, "200 K": 0.662, "250 K": 0.724, "300 K": 0.768, "400 K": 0.821, "500 K": 0.85, "600 K": 0.867}}, "dielectric_response": {"method": "Perturbation theory in r²SCAN+rVV10 by our DFT code, on a shifted 2×2×2 mesh, with the ions' part from the harmonic modes at Γ. One soft mode can dominate that part in a cell.", "known_error": "These weren't themselves checked against measurements. In 356 oxide cells both constants were a median 2% above those of a method in VASP, whose static constant erred by about 25% against measured oxides. That one was 1.6 to 1.8 times too high for five of nine films with much La or Zr, and only 0.4 to 0.6 of the four highest measured constants, those of Nb₂O₅, SrTa₂O₆, LaLuO₃ and a bismuth borate.", "electronic_dielectric_constant": 4.01, "static_dielectric_constant": 12.2, "mean_born_charges_e": {"Ga": 2.96, "In": 3.25, "O": -2.04, "Sn": 3.89, "Zn": 2.14}}, "notes_on_the_results": {"remarks": ["1 of the 6 melts showed Bragg peaks at first, and ended amorphous only when cooled again, faster."]}, "run_times": ["r²SCAN+rVV10 relaxation, perturbation theory with a field and Allen–Feldman sums in our DFT code (99 atoms): 755 s on 16 vCPUs (AMD EPYC)."]}